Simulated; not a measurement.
{"formula": "Dy2Ni2Al", "space_group": "Immm", "property": "optical response and colour of a metal", "method": {"name": "r²SCAN", "program": "our DFT code", "known_error": "In our tests on 21 metals, its reflectance near 633 nm missed the measured one by 4 percentage points in the median, but by 19 to 28 in copper, TiN and AuAl₂, and in an earlier test by 38 in VN."}, "notes": ["The spectrum is that of independent particles, without local fields or spin–orbit coupling. The free electrons' damping isn't calculated, but taken as 0.1 eV. The transitions between bands are smeared by 0.1 eV, and their lifetimes, which would smooth peaks and dips, are left out.", "A reflectance is a flat surface's at normal incidence, and the colour is that of its mirror reflection in daylight. They and ε are means over polarisations. The film is free-standing and has that mean ε, and the sunlight is AM1.5G. The sphere is far smaller than the wavelength, and a value for a range is a mean over photon energy.", "The 4f electrons of Dy are held in the core, so every transition from or to them is missing.", "The lowest plasmon is taken as the first energy at which ε₁ rises through zero with an ε₂ under 2, or under 5 if that zero is sharp. The strongest peak of energy loss can lie far higher. Over 8 eV ε₁ often grazes zero, so the plasmon can be many eV wide, and another zero could have counted. Its energy hasn't been tested against measurement.", "The remaining notes are on the crystal's structure and ground state.", "Dy is calculated as trivalent, with its 4f electrons held in the core, so their moment and levels are left out. Its PAW file is pslibrary's, regenerated with an added f projector that was set by agreement with VASP."], "caution": "The crystal's structure or ground state is in some doubt; see the notes after the results.", "structure": {"cell": {"a": 4.159, "b": 5.353, "c": 8.261}, "sites": [["Dy", "4i", 0, 0, 0.2978], ["Ni", "4g", 0, 0.2658, 0], ["Al", "2b", 0, 0.5, 0.5]], "relaxed_in": "r²SCAN", "starting_structure": "a calculated one from the Materials Project"}, "values": {"unscreened_plasma_energy_of_free_electrons_eV": 3.95, "least_unscreened_plasma_energy_over_polarisations_eV": 2.85, "polarisation_of_plasmon_and_onset": "along a", "lowest_plasmon_eV": 14.53, "interband_onset_eV": null, "reflectance_percent": {"450 nm": 54, "550 nm": 55, "633 nm": 55, "650 nm": 56}, "permittivity_at_633_nm": {"ε1": -1.5, "ε2": 19}, "interband_ε2": {"0.5 eV": 68, "0.75 eV": 46, "1 eV": 35, "1.25 eV": 32, "1.5 eV": 22, "2 eV": 19, "3 eV": 11, "5 eV": 5.8}, "plasmonic_quality_−ε1/ε2_at_633_nm": 0.08, "colour_CIELAB": {"L*": 79, "a*": 0, "b*": 2, "C*": 2}, "sunlight_absorbed_by_an_opaque_piece_percent": 39, "daylight_through_a_10_nm_film_percent": 25, "width_of_hyperbolic_range_eV": 0.0, "absorption_of_a_small_sphere_in_water_um2_per_um3": {"400 to 700 nm": 18, "700 to 1350 nm": 5.3}, "mean_interband_ε2_from_800_to_2500_nm": 39}, "ground_state": {"method": "r²SCAN", "program": "our DFT code", "energy_above_hull_meV_per_atom": 0, "magnetic_order_without_4f_moments": "none"}, "notes_on_the_results": {"notes": ["The free electrons' plasma energy is 3.95 eV (4.9 along a, 2.8 along b and 3.8 along c). The plasmon is given for light polarised along a, where the crystal conducts best. With the transitions between bands, the lowest plasmon lies at 14.53 eV, where that polarisation's ε₁ rises through zero and ε₂, with the free electrons' part, is 0.53.", "For light polarised along a, the ε₂ of the transitions between bands is already over 1 at 0.3 eV, the lowest energy that is looked at, so no onset is given. A clear window, in which it stays under 1 just above the plasmon, is looked for only where the plasmon lies under 5 eV.", "At 633 nm, by axis, ε is −5.9 + 11i along a, 1.9 + 28i along b and −0.48 + 16i along c. Depending on the polarisation, it reflects 58% along a, 58% along b and 51% along c, a contrast of 7 points.", "The absorption of a small sphere of it in water has no strong, clear peak between 0.5 and 5 eV, but rises to 84 μm² per μm³ by 5 eV. The sphere's plasmon needs ε₁ near −3.5 and a small ε₂.", "From 1.49 eV to 2.11 eV, ε₁ is negative for one polarisation and positive for another, and that is the widest of several such stretches. But to count as hyperbolic it has to be larger in size than ε₂ in both, and no such range is 0.05 eV wide. Within that stretch it comes nearest at 1.88 eV, where ε is −7.4 + 12i along a, 2.6 + 26i along b and −1.5 + 17i along c.", "The remaining notes are on the crystal's structure and ground state.", "Learned potentials relaxed some other structures of this formula and put them higher, and DFT didn't calculate them, so one may still be lower."]}, "run_times": {"this_property": ["Our DFT code, r²SCAN single point with independent-particle optics (5 atoms, 768 k-points, 48 empty bands): 14 min on 4 vCPUs (AMD EPYC)."]}}